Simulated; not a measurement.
{"formula": "Nb2VTe4", "space_group": "C2/m", "property": "magnetic moments under pressure", "method": {"name": "r²SCAN, from cells of slightly less and more volume with the shape and atoms relaxed, at 0 K", "program": "dft", "known_error": "In our tests of r²SCAN on three strongly magnetic metals, the net moment's fall with pressure was within 12% of the measured one in two of them, but three times too small in YFe₂, and in 29 crystals whose d ln m/d ln V was 1 or more, another meta-GGA found no magnetic order in half, and typically differed by a factor of two in the rest."}, "notes": ["The values leave out spin–orbit coupling.", "The remaining notes are on the crystal's structure and ground state.", "A non-collinear magnetic order, of which none was calculated, may be lower.", "r²SCAN can give a metal moments that are too large, or that the real one lacks, and can choose the wrong order."], "caution": "The crystal's structure or ground state is in some doubt; see the notes after the results.", "values": {"log_moment_slope_with_log_volume": 0.78, "hydrostatic_bulk_modulus_GPa": 65.2}, "structure": {"cell": {"a": 14.824, "b": 3.77, "c": 6.81, "beta": 116.12}, "sites": [["Nb", "4i", 0.255, 0, 0.3259], ["V", "2a", 0, 0, 0], ["Te", "4i", 0.1007, 0, 0.4477], ["Te", "4i", 0.3608, 0, 0.0222]], "relaxed_in": "r²SCAN", "starting_structure": "a calculated one from the Alexandria database"}, "ground_state": {"method": "r²SCAN", "program": "dft", "energy_above_hull_meV_per_atom": 9, "magnetic_order": "antiferromagnetic"}, "notes_on_the_results": {"notes": ["With 2% less and more volume (steps of 0.02 in ln V), and the shape and atoms relaxed, in the same magnetic order, the pressure changes by +1.37 and −1.24 GPa, which is a bulk modulus of 65.2 GPa. Each 1% of volume changes a by 0.42%, b by 0.31% and c by 0.30%, and the angles too.", "The integral of the spin density's size, which is 0.46 μB per atom, changes by −1.52% when squeezed and by +1.61% when stretched, so d ln m/d ln V is 0.78.", "The remaining notes are on the crystal's structure and ground state.", "In its magnetic order, a distortion shifts atoms by up to 0.02 Å, which is averaged out in the structure that is given."]}, "run_times": {"this_property": ["r²SCAN relaxation in a fixed cell, 9 runs (14 atoms, 336 k-points, spin-polarised): from 80 s (3 steps) to 2.5 min (6 steps) on 16 vCPUs (AMD EPYC), summing to 18 min."]}}